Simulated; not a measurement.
{"material": "amorphous SiO₂/largely crystalline HfO₂ with an oxide layer of 50% Sr and 50% Zr", "family": "dipole layers between amorphous silica and largely crystalline hafnia", "design": {"dopant": "Zr", "codopant": "Sr", "share": 50}, "added_cations_1e14_per_cm2": {"Sr": 3.63, "Zr": 3.63}, "method": "Learned potentials made this structure. NEP89 quenched the two films, and PET-MAD relaxed them, and then, with every mass set to 25 u, melted the middle of the stack at 5000 K, held it at 3200 K for 4.5 ps, cooled it to 1400 K in 9 ps and then to 100 K, and relaxed it. r²SCAN in our DFT code at 500 eV (PAW, Γ point, dipole correction) then relaxed it for up to 12 steps, towards 0.12 eV/Å. Atoms tagged 0 stayed where the potentials put them, and those tagged 2 moved as one body. The undoped stacks' and crystalline oxides' values were calculated beforehand in our DFT code, with the same PAW files. A threshold shift is the vacuum step of a blank, which is the same stack with a layer of HfO₂, less this stack's.", "check_against_measurements": {"summary": "This method missed its check against measured shifts twice. At first, against the stack with no layer, only three of La, Al, Y, Mg and Sc had the right sign, where four were asked. The blank was brought in after that, and Ti, Ta, Sr and three lanthanides were tried, the last with Y standing in for them in the melt. Differences between layers were then 0.32 V off (root mean square), where 0.25 was allowed and predicting no change gives 0.44. Against the blank, ten of the 11 shifts were too negative, and two of the three measured as positive weren't reproduced. The most negative shift was about twice the largest reported for it, and for the four new elements with negative measured shifts, differences were no better than predicting none. So the check supports a large change's direction, and not its size. Most measured doses are unknown, and two values are inferred from abstracts. The other elements, and the gap, thickness and energy, are unchecked.", "properties": {"threshold shift": {"bar": "missed, with differences between layers 0.32 V off, where 0.25 was allowed and predicting no change gives 0.44, and two of three measured positive shifts not reproduced", "least_change_taken_as_resolved": "0.75 V"}}}, "limits": "There is no silicon channel, gate metal or fixed charge, and the layer was put at the interface by hand. The potentials have no explicit long-range electrostatics. PET-MAD's energies favour large dipoles more than r²SCAN's do, so it probably exaggerates differences between layers. The slab's free faces can set its gap. The melt's height is fixed by an assumed volume for each oxide, which the added thickness mostly repeats.", "zero_of_the_shifts": "The blank only adds HfO₂ to HfO₂, which should shift nothing, yet its vacuum step lies 0.26 ± 0.05 V from that of the stack with no layer, for an unknown cause. So the zero of these shifts is unsure by about that much, and those from the blank were mostly more negative than the measured ones.", "cells": 128, "threshold_shift_V": {"mean": -0.602, "standard_error": 0.078}, "added_thickness_angstrom": {"mean": 2.548, "standard_error": 0.023}, "slab_gap_r2SCAN_plus_HSE06_opening_eV": {"mean": 4.839, "standard_error": 0.051}, "energy_per_cation_from_crystalline_oxide_eV": {"mean": -0.47, "standard_error": 0.029}, "single_cells_shifts_V": [-1.23, -0.95, 0.25, -1.67, -1.47, 0.39, -0.02, -0.95, 0.53, -0.56, -1.53, -1.63, -0.1, -0.39, 0.18, -0.79, -2.29, -0.11, -0.43, -0.15, -1.71, 0.27, -0.9, -0.55, 0.45, -0.46, -1.47, -0.71, -1.64, 0.83, -1.66, -1.46, -0.86, -0.68, 0.08, -0.49, -1.09, -0.0, -0.96, 0.37, -0.91, 1.07, -1.53, 0.26, 0.87, -1.29, 0.12, 0.32, 0.28, 1.23, -0.72, -0.37, -0.89, -1.3, -0.26, -1.11, -1.56, -1.0, -0.49, -1.2, 0.21, -3.52, -0.12, -0.64, -1.72, 0.11, 0.81, -1.05, 0.0, -1.45, -1.65, 0.05, 2.23, -1.41, -1.3, -1.34, -0.66, -1.73, -1.02, -1.0, -0.53, -0.12, -0.28, -1.53, -0.05, -1.37, -0.15, 0.72, -2.01, 0.9, -0.32, -0.11, 0.57, 1.33, -0.05, -0.72, -1.26, -1.17, -0.45, -2.44, -1.61, -1.19, -0.09, -0.98, -1.04, -0.95, -0.76, 0.27, -1.23, -0.59, -2.32, -0.47, -0.72, -0.45, 0.2, -1.26, -0.81, -0.04, 0.95, 0.8, 0.03, -0.49, -1.03, -0.74, -1.88, -0.77, -0.0, -1.64], "report": "Means over 128 cells, each ± its standard error. Learned potentials melted, quenched and relaxed them, and r²SCAN relaxed their middles further.\nThreshold shift from the blank: −0.60 ± 0.08 V. Single cells scatter by 0.89 V, with quartiles of −1.24, −0.67 and −0.00 V.\nThat is a dipole of −0.22 ± 0.03 D for each added cation, counted positive where the hafnia's side is positive.\nFrom the stack with no layer, the shift would be −0.34 ± 0.08 V. The check against measurements didn't settle which zero is better.\nFormal ionic charges on the same atoms, with no electronic screening, would give −0.52 ± 0.31 V from the blank.\nIn 4 of the cells, HSE06 at fixed atoms moves the shift by −0.01 ± 0.01 V. That isn't included.\nMeasured with Sr alone, in other stacks: the most negative of five caps of unknown dose (Kirsch et al., Applied Physics Letters, 2008), whose shifts were 0.25 to 0.6 V in size (Sivasubramani et al., VLSI Symposium 2007).\nNo measured shift was compared for Zr.\nSr: effective coordination number 5.3, with Sr–O bonds of 2.54 Å. Of its oxygens, 52% also bind Si and 49% Hf. Its depths have a standard deviation of 1.9 Å.\nZr: effective coordination number 5.1, with Zr–O bonds of 2.07 Å. Of its oxygens, 37% also bind Si and 57% Hf. Its depths have a standard deviation of 1.8 Å.\nAgainst the stack with no layer, Si–O–Si bridges change by −1.7 ± 0.2 a cell, and oxygens on just one Si by +3.6 ± 0.3. Against the blank, whose HfO₂ itself opens about two bridges, they change by +0.3 ± 0.2 and −0.5 ± 0.3.\nThickness added to the stack with no layer: +2.55 ± 0.02 Å. The melt was held 2.61 Å taller, by an assumed 36.0 Å³ for each added cation with its oxygen, so this thickness mostly repeats an input.\nGap of the whole slab: 4.84 ± 0.05 eV, against 5.09 in the blank. It is r²SCAN's mean of 3.83 eV, plus the 1.00 eV that HSE06 adds in 4 of the cells.\nIn r²SCAN the highest filled state lies 95% on O, with 28% in the two unmelted outer layers. In r²SCAN the lowest empty state lies 45% on O, 33% on Hf, 15% on Zr, 5% on Si, with 50% in the two unmelted outer layers. A state's shares are as our DFT code divides it among the atoms, and another division would give other shares.\nEnergy to take in a cation from SrO (space group 225, relaxed in r²SCAN in VASP) and ZrO₂ (space group 14, relaxed in r²SCAN in VASP): −0.47 ± 0.03 eV. It includes what the fast quench leaves in the glass.\nr²SCAN's root mean square force on the melted atoms was 0.21 eV/Å before it relaxed them. The largest force left in a cell has a median of 0.10 eV/Å, and is at most 1.93.", "run_times": ["melt and quench of 2 cells with the learned potential PET-MAD, 64 runs (164 atoms): 3,184 to 4,962 s each on 4 vCPUs (AMD EPYC, Intel Xeon).", "r²SCAN relaxation in our DFT code, 128 runs (164 atoms): 120 to 1,260 s each on 16 vCPUs (AMD EPYC, Intel Xeon).", "HSE06 single point in our DFT code, 4 runs (164 atoms): 461 to 1,024 s each on 16 vCPUs (AMD EPYC, Intel Xeon)."]}